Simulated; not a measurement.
{"formula": "CsLi2TaSe4", "space_group": "Ama2", "property": "refractive index and optical absorption", "method": {"name": "r²SCAN+rVV10 by independent particles, moved to HSE06's gap, without excitons, local fields, phonons or spin–orbit coupling", "program": "dft", "known_error": "In our tests on 54 crystals with direct gaps over 1.2 eV, it missed the refractive index measured below the gap by 3% on average, while Abbe numbers were about a quarter too high, and absorption near the edge was often only half the measured."}, "notes": ["The onsets share the error of HSE06's gap. In our tests on 150 semiconductors to which it gave 1 to 4 eV, HSE06 missed the measured gap by 0.3 eV on average, and was up to about 1 eV too narrow in ionic ones.", "Coordinates of k are in the reciprocal axes of the conventional cell.", "The remaining notes are on the crystal's structure and ground state.", "The gap in r²SCAN+rVV10 is typically 20 to 30% too narrow, by our tests."], "structure": {"cell": {"a": 7.947, "b": 19.918, "c": 6.15}, "sites": [["Cs", "4b", 0.25, 0.1819, 0], ["Li", "4a", 0, 0, 0.3112], ["Li", "4b", 0.25, 0.3943, 0.2543], ["Ta", "4b", 0.25, 0.3829, 0.755], ["Se", "4b", 0.25, 0.2915, 0.5071], ["Se", "4b", 0.25, 0.4858, 0.5482], ["Se", "8c", 0.0057, 0.3823, 0.9841]], "relaxed_in": "r²SCAN+rVV10", "starting_structure": "a guess, made by putting other elements into another crystal's structure, and relaxing or resizing it with learned potentials"}, "values": {"refractive_index_at_long_wavelengths": 2.13, "electronic_permittivity": 4.55, "refractive_index_at_589_nm": 2.26, "refractive_index_at_589_nm_by_polarisation": {"along a": 2.24, "along b": 2.25, "along c": 2.29}, "birefringence_at_long_wavelengths": 0.032, "birefringence_at_589_nm": 0.044, "abbe_number": 11, "onset_of_direct_absorption_at_1_per_μm_eV": 3.27, "onset_above_band_gap_eV": 0.25, "onset_of_direct_absorption_at_10_per_μm_eV": 3.52, "direct_absorption_at_589_nm_per_μm": 0, "efficiency_of_an_ideal_solar_cell_0.5_μm_thick_by_direct_absorption_percent": 2.2}, "ground_state": {"method": "r²SCAN+rVV10", "program": "dft", "energy_above_hull_meV_per_atom": 10, "magnetic_order": "none"}, "notes_on_the_results": {"notes": ["Every transition is moved up by 0.56 eV, which makes the least direct gap 3.12 eV, as in HSE06. The band gap in HSE06 is 3.02 eV, and without phonons nothing is absorbed between the two.", "The transition across r²SCAN+rVV10's least direct gap, at the zone-boundary point k = (0, 1, 0), is forbidden or nearly so: its Kane energy 2|p|²/m is under 0.01 eV. The first transition at that point whose mean Kane energy is 1 eV or more lies 0.35 eV higher.", "Some polarisation reaches 1 per μm at 3.25 eV, and at 3.46 eV all of them do, a spread of 0.21 eV. By axis, it is first reached at 3.42 eV along a, 3.46 eV along b and 3.25 eV along c.", "Up to 10 eV, the mean ε₂, smoothed by 0.1 eV, has peaks of 6.7 at 4.6 eV, 5.3 at 7.1 eV and 4.4 at 8.5 eV.", "Sunlight (AM1.5G) offers 1.8 mA/cm² above the band gap of 3.02 eV, of which a film 500 nm thick on a mirror, with no reflection at its front, absorbs 0.9 by direct transitions. With only the radiative loss of a perfect absorber with that gap, a film's efficiency would be 2.2%."]}, "run_times": {"this_property": ["HSE06 single point with band energies (16 atoms, 36 k-points, bands at 4 k-points): 40 s on 32 vCPUs (Intel Xeon).", "r²SCAN+rVV10 single point with independent-particle optics (16 atoms, 36 k-points, 187 bands, k·p interpolation between the k-points): 3.3 min on 4 vCPUs (Intel Xeon).", "r²SCAN+rVV10 single point with independent-particle optics (16 atoms, 36 k-points, 1 k-point for the optics, 46 empty bands): 2.1 min on 4 vCPUs (Intel Xeon).", "Together these used 43 vCPU-minutes."]}}